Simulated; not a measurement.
{"formula": "Fr2NaRhF6", "space_group": "Fm-3m", "property": "spin–orbit splittings at the band edges", "method": {"name": "r²SCAN with spin–orbit coupling", "program": "dft", "known_error": "In our tests on 11 semiconductors with no atom heavier than tellurium, r²SCAN's split-off energies were typically 5% under the measured ones (in Carrier and Wei, arXiv:cond-mat/0403409), while its gaps are usually too narrow, and its spin splittings have had only one test against measurement (Sakano et al., arXiv:1205.3005)."}, "notes": ["The bands, and so the gap, were made self-consistent with spin–orbit coupling, with no atom moved.", "The crystal has an inversion, which with time reversal keeps every level twofold, so no band's spins are split.", "The remaining notes are on the crystal's structure and ground state.", "Nearly all the compounds of Fr from which the hull is built are copies of like elements' compounds, so a missing competing phase is likelier than usual.", "In our tests on compounds of Rh, Ir, Pd, Pt or Au with oxygen or a halogen, the gap in r²SCAN was typically 30 to 50% narrower than HSE06's, which may itself be too wide.", "With spin–orbit coupling a gap in r²SCAN is usually too narrow, so it needn't be nearer the real one than the gap without."], "structure": {"cell": {"a": 8.871}, "sites": [["Fr", "8c", 0.25, 0.25, 0.25], ["Na", "4a", 0, 0, 0], ["Rh", "4b", 0.5, 0.5, 0.5], ["F", "24e", 0.2738, 0, 0]], "relaxed_in": "r²SCAN", "starting_structure": "a guess, made by putting other elements into another crystal's structure, with its cell estimated from like compounds, by learned potentials and a fit to DFT's volumes"}, "values": {"r²SCAN_gap_without_the_coupling_eV": 2.51, "r²SCAN_gap_with_the_coupling_eV": 2.41, "valence_top_at": "X", "conduction_bottom_at": "X", "valence_split_off_energy_eV": 0.24, "valence_spin_splitting_meV": 0, "valence_spin_splitting_coefficient_α_eV_Å": 0, "conduction_spin_splitting_meV": 0, "conduction_spin_splitting_coefficient_α_eV_Å": 0}, "ground_state": {"method": "r²SCAN", "program": "dft", "energy_above_hull_meV_per_atom": 0, "magnetic_order": "none"}, "notes_on_the_results": {"notes": ["Without the coupling, the valence edge at X has three levels within 157 meV. With it, the second pair of levels there lies 204 meV lower than the first, and the third 323 meV lower. That fits one threefold level which the crystal field has split, with a split-off energy of 236 meV, though the levels' orbitals weren't examined. The coupling has the reverse of its sign in p orbitals, so papers often give this energy a minus sign.", "Without the coupling, the conduction edge isn't a threefold level that lies clear of the other bands, so it gets no split-off energy."]}, "run_times": {"this_property": ["r²SCAN+SOC single point with band energies (10 atoms, 4×4×4 k-mesh, with a search for the band edges over many further k-points): 21 s on 16 vCPUs (AMD EPYC)."]}}